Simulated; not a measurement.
{"formula": "Zr6ZnSn", "space_group": "Pm-3", "property": "surface energy and work function", "of": {"face": "(1 1 0)", "termination": "half a plane of ZnSn, with 2 Zr at 0.98 Å beneath it as cut"}, "method": {"name": "r²SCAN on a slab", "program": "dft", "known_error": "In our r²SCAN tests, work functions were 0.2 eV too low on average and up to 0.7 (37 faces of 16 crystals), and five elements' mean surface energies within 21% of measurement; compounds' are untested."}, "notes": ["The surface stress is rough: in our test on one face of a metal, it went from 0.8 to 1.9 N/m with the mesh and the thickness.", "The cut leaves half of one plane on each side, and a face that ends in a whole plane can have very different values.", "The cut breaks 22.8 Zr–Zr (2.73 to 3.41 Å), 13.7 Zr–Sn (3.12 Å) and 13.7 Zr–Zn (3.10 Å) bonds per nm², for the two new faces together.", "The slab is bare and stoichiometric. A learned potential (PET-OMat) chose its cut and starting positions, from which r²SCAN relaxed it. A reconstruction may have been missed, and no other thickness was tried.", "The values leave out spin–orbit coupling."], "structure": {"cell": {"a": 5.569}, "sites": [["Zr", "6f", 0.2453, 0, 0.5], ["Zn", "1a", 0, 0, 0], ["Sn", "1b", 0.5, 0.5, 0.5]], "relaxed_in": "r²SCAN", "starting_structure": "a calculated one from the Alexandria database", "slab": {"atoms": 48, "thickness_A": 11.8, "surface_cell": {"a": 7.88, "b": 11.14, "gamma": 90.0}}}, "values": {"surface_energy_J_per_m2": 1.78, "work_function_eV": 4.01, "tensile_surface_stress_averaged_over_directions_N_per_m": 1.7, "outer_atoms_move_out_from_slab_middle_A": {"Zn": -0.4, "Sn": -0.09}}, "ground_state": {"method": "r²SCAN", "program": "dft", "energy_above_hull_meV_per_atom": 44, "magnetic_order": "none"}, "notes_on_the_results": {"notes": ["Another cut of this face gives 1.77 J/m², as the mean of its two sides.", "Another cut of this face gives 1.8 J/m², as the mean of its two sides."]}, "run_times": {"this_property": ["The learned potential PET-OMat, first guess at the structure, which DFT may not use (8 atoms): 11 s on 4 vCPUs (AMD EPYC).", "The learned potential PET-OMat, screening and relaxations of candidate slabs, 3 runs (at most 112 atoms): from 35 s (1 face) to 2.7 min (9 faces) on 16 vCPUs, summing to 3.9 min.", "r²SCAN relaxation in a fixed cell, 6 runs (cell with vacuum): from 25 s (24 atoms, 49 k-points, 5 steps) to 2.2 min (48 atoms, 21 k-points, 7 steps) on 16 vCPUs, summing to 6.8 min.", "r²SCAN single point, 9 runs: from 15 s (16 atoms, 588 k-points) to 3.5 min (48 atoms, 49 k-points, cell with vacuum) on 16 vCPUs, summing to 11 min.", "r²SCAN single point, 3 runs (8 atoms): from 46 s (1,200 k-points) to 2.6 min (1,218 k-points) on 4 vCPUs (Intel Xeon), summing to 4.7 min.", "Together these used 6.1 vCPU-hours.", "These runs were for 6 cuts of its faces together."]}}